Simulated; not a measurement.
{"series": "Al0.67Sc0.33N with 4 B on cation sites, in a cell of 48 formula units, as a film", "what_changes": "the strain", "about": "These values are gathered from the members' own records, and the series may have further members that aren't given here. A pair of members is compared in the methods that have both. The methods disagree on it if two put it in opposite orders, each by more than any stated margin, and it's otherwise too close to tell if one is within that margin. Signs are counted likewise. A percentage is null where the mean size is within the margin. Agreement between methods doesn't show that they're right.", "quantities": [{"quantity": "the wurtzite phase's gap, in eV", "methods_and_checks": ["DFT, from structures that the learned potential PET-MAD proposed. Each semilocal functional has its own relaxations, and any other method is a single point on those of r²SCAN+rVV10. A film is a bulk cell, strained from its own composition's stress-free wurtzite phase. The gap counts a defect's level. The nearest checks against measurements follow. The HSE06 gap, against AlScN, AlBN, AlYN and ZnMgO films: 12% off on 13 values (mark 10%); the changes are 39% off; 7 of 8 go the right way. This missed our marks."], "members": [{"member": "-3%", "r²SCAN+rVV10": 3.0, "r²SCAN": 2.99, "PBEsol": 2.56, "LDA": 2.56, "HSE06": 3.87}, {"member": "-2%", "r²SCAN+rVV10": 2.94, "r²SCAN": 2.94, "PBEsol": 2.51, "LDA": 2.5, "HSE06": 3.81}, {"member": "-1%", "r²SCAN+rVV10": 2.86, "r²SCAN": 2.87, "PBEsol": 2.43, "LDA": 2.42, "HSE06": 3.73}, {"member": "0%", "r²SCAN+rVV10": 2.78, "r²SCAN": 2.79, "PBEsol": 2.35, "LDA": 2.32, "HSE06": 3.64}, {"member": "1%", "r²SCAN+rVV10": 2.69, "r²SCAN": 2.71, "PBEsol": 2.25, "LDA": 2.21, "HSE06": 3.55}, {"member": "2%", "r²SCAN+rVV10": 2.59, "r²SCAN": 2.62, "PBEsol": 2.12, "LDA": 2.06, "HSE06": 3.44}, {"member": "3%", "r²SCAN+rVV10": 2.46, "r²SCAN": 2.5, "PBEsol": 1.97, "LDA": 1.89, "HSE06": 3.31}], "agreement": {"margin": 0.03, "all methods": {"on_each_member's_sign": {"agree": 7, "disagree": 0}, "on_each_pair's_order": {"agree": 21, "disagree": 0}}, "r²SCAN against r²SCAN+rVV10": {"on_each_member's_sign": {"agree": 7, "disagree": 0}, "on_each_pair's_order": {"agree": 21, "disagree": 0}, "mean_difference": 0.0143, "mean_absolute_difference_as_percent_of_the_mean_size": 0.6, "mean_absolute_difference_in_changes_between_members_as_percent_of_their_mean_size": 8.8}, "PBEsol against r²SCAN+rVV10": {"on_each_member's_sign": {"agree": 7, "disagree": 0}, "on_each_pair's_order": {"agree": 21, "disagree": 0}, "mean_difference": -0.447, "mean_absolute_difference_as_percent_of_the_mean_size": 16.2, "mean_absolute_difference_in_changes_between_members_as_percent_of_their_mean_size": 10.8}, "LDA against r²SCAN+rVV10": {"on_each_member's_sign": {"agree": 7, "disagree": 0}, "on_each_pair's_order": {"agree": 21, "disagree": 0}, "mean_difference": -0.48, "mean_absolute_difference_as_percent_of_the_mean_size": 17.4, "mean_absolute_difference_in_changes_between_members_as_percent_of_their_mean_size": 24.5}, "HSE06 against r²SCAN+rVV10": {"on_each_member's_sign": {"agree": 7, "disagree": 0}, "on_each_pair's_order": {"agree": 21, "disagree": 0}, "mean_difference": 0.861, "mean_absolute_difference_as_percent_of_the_mean_size": 31.2, "mean_absolute_difference_in_changes_between_members_as_percent_of_their_mean_size": 4.4}}}, {"quantity": "the barrier to uniform reversal by the layered hexagonal structure, in meV per formula unit", "methods_and_checks": ["DFT, from structures that the learned potential PET-MAD proposed. Each semilocal functional has its own relaxations, and any other method is a single point on those of r²SCAN+rVV10. A film is a bulk cell, strained from its own composition's stress-free wurtzite phase. A barrier is its top over the starting state, so it leaves out the larger climb from any lower structure on the way. Barriers have no measured values. The nearest checks against measurements follow, for r²SCAN+rVV10. The steepest slope of a uniform reversal's energy against its polarisation, in stress-free cells, against alloy films' coercive fields: 4.0 times as large on 9 values (mark 50%). This missed our marks. In clamped AlScN it's 6 times. Films switch by nuclei and moving walls. That slope's relative changes, against those of coercive fields: the changes are 39% off; 12 of 14 go the right way. This met our marks."], "members": [{"member": "-3%", "r²SCAN+rVV10": 344.9, "r²SCAN": 352.5, "PBEsol": 304.0, "LDA": 301.9, "HSE06": 342.2}, {"member": "-2%", "r²SCAN+rVV10": 297.0, "r²SCAN": 306.7, "PBEsol": 252.6, "LDA": 247.4, "HSE06": 297.7}, {"member": "-1%", "r²SCAN+rVV10": 247.1, "r²SCAN": 257.5, "PBEsol": 203.5, "LDA": 197.0, "HSE06": 247.8}, {"member": "0%", "r²SCAN+rVV10": 203.1, "r²SCAN": 213.2, "PBEsol": 162.5, "LDA": 156.2, "HSE06": 204.4}, {"member": "1%", "note": "No value, as the reversed state had 1 of its 24 columns turn back."}, {"member": "2%", "note": "No value, as the reversed state had 4 of its 24 columns turn back."}, {"member": "3%", "note": "No value, as the reversed state had 3 of its 24 columns turn back."}], "agreement": {"margin": 2.0, "all methods": {"on_each_member's_sign": {"agree": 4, "disagree": 0}, "on_each_pair's_order": {"agree": 6, "disagree": 0}}, "r²SCAN against r²SCAN+rVV10": {"on_each_member's_sign": {"agree": 4, "disagree": 0}, "on_each_pair's_order": {"agree": 6, "disagree": 0}, "mean_difference": 9.45, "mean_absolute_difference_as_percent_of_the_mean_size": 3.5, "mean_absolute_difference_in_changes_between_members_as_percent_of_their_mean_size": 1.9}, "PBEsol against r²SCAN+rVV10": {"on_each_member's_sign": {"agree": 4, "disagree": 0}, "on_each_pair's_order": {"agree": 6, "disagree": 0}, "mean_difference": -42.4, "mean_absolute_difference_as_percent_of_the_mean_size": 15.5, "mean_absolute_difference_in_changes_between_members_as_percent_of_their_mean_size": 3.0}, "LDA against r²SCAN+rVV10": {"on_each_member's_sign": {"agree": 4, "disagree": 0}, "on_each_pair's_order": {"agree": 6, "disagree": 0}, "mean_difference": -47.4, "mean_absolute_difference_as_percent_of_the_mean_size": 17.4, "mean_absolute_difference_in_changes_between_members_as_percent_of_their_mean_size": 5.0}, "HSE06 against r²SCAN+rVV10": {"on_each_member's_sign": {"agree": 4, "disagree": 0}, "on_each_pair's_order": {"agree": 6, "disagree": 0}, "mean_difference": 0.0, "mean_absolute_difference_as_percent_of_the_mean_size": 0.5, "mean_absolute_difference_in_changes_between_members_as_percent_of_their_mean_size": 2.5}}}, {"quantity": "the barrier on the lowest free path found, in meV per formula unit", "methods_and_checks": ["DFT, from structures that the learned potential PET-MAD proposed. Each semilocal functional has its own relaxations, and any other method is a single point on those of r²SCAN+rVV10. A film is a bulk cell, strained from its own composition's stress-free wurtzite phase. A barrier is its top over the starting state, so it leaves out the larger climb from any lower structure on the way. On a free path the rows of atoms needn't reverse in step, so its barrier depends on the cell's size. The main method is r²SCAN+rVV10. The other methods have only the saddle that is highest in the main one. Barriers have no measured values. The nearest checks against measurements follow, for r²SCAN+rVV10. The steepest slope of a uniform reversal's energy against its polarisation, in stress-free cells, against alloy films' coercive fields: 4.0 times as large on 9 values (mark 50%). This missed our marks. In clamped AlScN it's 6 times. Films switch by nuclei and moving walls. That slope's relative changes, against those of coercive fields: the changes are 39% off; 12 of 14 go the right way. This met our marks."], "members": [{"member": "-3%", "r²SCAN+rVV10": 39.4, "r²SCAN": 35.8, "PBEsol": 39.9, "LDA": 43.4, "HSE06": 36.7}, {"member": "-2%", "r²SCAN+rVV10": 49.9, "r²SCAN": 47.7, "PBEsol": 45.3, "LDA": 46.6, "HSE06": 46.5}, {"member": "-1%", "r²SCAN+rVV10": 52.0, "r²SCAN": 48.9, "PBEsol": 49.7, "LDA": 52.0, "HSE06": 47.5}, {"member": "0%", "r²SCAN+rVV10": 52.2, "r²SCAN": 49.8, "PBEsol": 49.1, "LDA": 50.8, "HSE06": 48.4}, {"member": "1%", "note": "No value, for a reason that its own record gives."}, {"member": "2%", "note": "No value, for a reason that its own record gives."}, {"member": "3%", "note": "No value, for a reason that its own record gives."}], "agreement": {"margin": 2.0, "all methods": {"on_each_member's_sign": {"agree": 4, "disagree": 0}, "on_each_pair's_order": {"agree": 3, "disagree": 0, "too_close_to_tell": 3}}, "r²SCAN against r²SCAN+rVV10": {"on_each_member's_sign": {"agree": 4, "disagree": 0}, "on_each_pair's_order": {"agree": 4, "disagree": 0, "too_close_to_tell": 2}, "mean_difference": -2.83, "mean_absolute_difference_as_percent_of_the_mean_size": 5.8, "mean_absolute_difference_in_changes_between_members_as_percent_of_their_mean_size": 12.1}, "PBEsol against r²SCAN+rVV10": {"on_each_member's_sign": {"agree": 4, "disagree": 0}, "on_each_pair's_order": {"agree": 5, "disagree": 0, "too_close_to_tell": 1}, "mean_difference": -2.38, "mean_absolute_difference_as_percent_of_the_mean_size": 5.4, "mean_absolute_difference_in_changes_between_members_as_percent_of_their_mean_size": 39.8}, "LDA against r²SCAN+rVV10": {"on_each_member's_sign": {"agree": 4, "disagree": 0}, "on_each_pair's_order": {"agree": 5, "disagree": 0, "too_close_to_tell": 1}, "mean_difference": -0.175, "mean_absolute_difference_as_percent_of_the_mean_size": 4.5, "mean_absolute_difference_in_changes_between_members_as_percent_of_their_mean_size": 57.5}, "HSE06 against r²SCAN+rVV10": {"on_each_member's_sign": {"agree": 4, "disagree": 0}, "on_each_pair's_order": {"agree": 3, "disagree": 0, "too_close_to_tell": 3}, "mean_difference": -3.6, "mean_absolute_difference_as_percent_of_the_mean_size": 7.4, "mean_absolute_difference_in_changes_between_members_as_percent_of_their_mean_size": 14.3}}}, {"quantity": "the polarisation that reverses by the layered hexagonal structure, in μC/cm²", "methods_and_checks": ["DFT, from structures that the learned potential PET-MAD proposed. Each semilocal functional has its own relaxations, and any other method is a single point on those of r²SCAN+rVV10. A film is a bulk cell, strained from its own composition's stress-free wurtzite phase. The nearest checks against measurements follow, for r²SCAN+rVV10. The polarisation, against the remanent one of AlScN, AlBN, AlYN, AlGdN, GaScN and ZnMgO films: 7% off on 15 values (mark 10%); the changes are 37% off; 6 of 6 go the right way. This met our marks."], "members": [{"member": "-3%", "r²SCAN+rVV10": 118.4, "r²SCAN": 119.5, "PBEsol": 117.0, "LDA": 118.1}, {"member": "-2%", "r²SCAN+rVV10": 111.8, "r²SCAN": 112.3, "PBEsol": 110.1, "LDA": 110.8}, {"member": "-1%", "r²SCAN+rVV10": 105.1, "r²SCAN": 105.9, "PBEsol": 103.1, "LDA": 103.3}, {"member": "0%", "r²SCAN+rVV10": 98.1, "r²SCAN": 99.1, "PBEsol": 95.5, "LDA": 95.4}, {"member": "1%", "note": "No value, as the reversed state had 1 of its 24 columns turn back."}, {"member": "2%", "note": "No value, as the reversed state had 4 of its 24 columns turn back."}, {"member": "3%", "note": "No value, as the reversed state had 3 of its 24 columns turn back."}], "agreement": {"margin": 0.3, "all methods": {"on_each_member's_sign": {"agree": 4, "disagree": 0}, "on_each_pair's_order": {"agree": 6, "disagree": 0}}, "r²SCAN against r²SCAN+rVV10": {"on_each_member's_sign": {"agree": 4, "disagree": 0}, "on_each_pair's_order": {"agree": 6, "disagree": 0}, "mean_difference": 0.85, "mean_absolute_difference_as_percent_of_the_mean_size": 0.8, "mean_absolute_difference_in_changes_between_members_as_percent_of_their_mean_size": 3.0}, "PBEsol against r²SCAN+rVV10": {"on_each_member's_sign": {"agree": 4, "disagree": 0}, "on_each_pair's_order": {"agree": 6, "disagree": 0}, "mean_difference": -1.93, "mean_absolute_difference_as_percent_of_the_mean_size": 1.8, "mean_absolute_difference_in_changes_between_members_as_percent_of_their_mean_size": 5.8}, "LDA against r²SCAN+rVV10": {"on_each_member's_sign": {"agree": 4, "disagree": 0}, "on_each_pair's_order": {"agree": 6, "disagree": 0}, "mean_difference": -1.45, "mean_absolute_difference_as_percent_of_the_mean_size": 1.3, "mean_absolute_difference_in_changes_between_members_as_percent_of_their_mean_size": 11.8}}}]}